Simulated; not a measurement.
{"material": "antimonene on InSe", "family": "stacked monolayers of unlike semiconductors", "design": {"first": "InSe", "second": "antimonene"}, "what": "The band offsets of one monolayer on another. The barrier for an electron is the second sheet's conduction edge less the first's, and for a hole the first's valence edge less the second's. Where a sheet's two faces are of different elements, the one named last faces the other sheet. A polar sheet's free structure may be given either way up. No sheet's stability was tested. Structures are Cartesian, in Å.", "method": "Each free sheet is relaxed in r²SCAN+rVV10 within its structure type, after a rough relaxation in PBEsol. Its band edges against the vacuum are HSE06's, with r²SCAN's shift by spin–orbit coupling. A slightly strained common cell, relaxed in r²SCAN+rVV10, adds the dipole that joining makes. It stands for a twisted or incommensurate stack, on which the spacing and binding depend. The sheets' mixing of states and screening of each other are left out, as are excitons, and an alloy is one ordered cell. All is in VASP, without spin polarisation.", "check_against_measurements": {"summary": "No barrier for electrons was scored against a measurement in this family. Five between dichalcogenides of Mo, W or Pt were missed by 0.07 eV on average (Baranowski 2017, Li 2021, Catanzaro 2023, Zhao 2024, Zhang 2025). The one that was found for another sheet, from MoS₂ into BN, is converted from two measurements for holes that disagree (Xing 2020, Huberich 2026), and the calculation is 1.3 eV under their mean. The barrier for holes failed its check, mostly through doubtful measurements that it missed by up to 2.8 eV, as from WSe₂ into SnS₂ (Zribi 2019). It was 0.4 to 0.5 eV too small into BN from three dichalcogenides (Ulstrup 2019, Sushko 2020, Magorrian 2022), and 0.4 too large from MoSe₂ into PbI₂ (Xiao 2020). From WS₂ into GaS it is 0.97 eV, against 0.58 for stoichiometric GaS and 0.92 for a sulphur-poor film (Lu 2021). The least change below is a guess from those misses. No binding energy was checked.", "properties": {"barrier for electrons": {"bar": "unchecked", "least_change_taken_as_resolved": "0.6 eV"}}, "failed": {"barrier for holes": "an error in a change of 1.12 eV, against a bar of 0.35 and 1.07 for predicting no change, mostly through three doubtful measurements among nine"}}, "caution": "Some of these results are doubtful; see the notes after them.", "first": {"name": "InSe", "formula": "InSe", "structure_type": "like GaSe, with pairs of bonded cations", "edges_against_the_facing_vacuum_eV": {"r2SCAN": {"valence": -6.247, "conduction": -4.191}, "HSE06": {"valence": -6.51, "conduction": -4.098}, "HSE06_with_spin_orbit_shift": {"valence": -6.481, "conduction": -4.092}}, "edges_in_this_cell's_zone": ["0.26 Å⁻¹ from Γ", "Γ"], "gap_eV": 2.388, "least_direct_gap_eV": 2.426, "vacuum_rise_from_far_to_facing_side_eV": 0.0, "before_relaxing": {"symbols": ["Se", "In", "In", "Se"], "cell": [[4.0348, 0.0, 0.0], [-2.0174, 3.494239, 0.0], [0.0, 0.0, 19.238218]], "positions": [[0.0, 2.329493, 7.0], [0.0, 0.0, 8.199109], [0.0, 0.0, 11.039109], [0.0, 2.329493, 12.238218]]}, "relaxed": {"symbols": ["Se", "In", "In", "Se"], "cell": [[4.011502, 0.0, 0.0], [-2.005751, 3.474063, 0.0], [0.0, 0.0, 19.338105]], "positions": [[-0.0, 2.316042, 7.0], [-0.0, 0.0, 8.276036], [-0.0, 0.0, 11.062069], [-0.0, 2.316042, 12.338105]]}}, "second": {"name": "antimonene", "formula": "Sb", "structure_type": "a buckled honeycomb", "edges_against_the_facing_vacuum_eV": {"r2SCAN": {"valence": -5.048, "conduction": -3.543}, "HSE06": {"valence": -5.178, "conduction": -3.441}, "HSE06_with_spin_orbit_shift": {"valence": -4.907, "conduction": -3.442}}, "edges_in_this_cell's_zone": ["Γ", "0.59 Å⁻¹ from Γ"], "gap_eV": 1.466, "least_direct_gap_eV": 1.919, "vacuum_rise_from_far_to_facing_side_eV": -0.0, "before_relaxing": {"symbols": ["Sb", "Sb"], "cell": [[4.292, 0.0, 0.0], [-2.146, 3.716981, 0.0], [0.0, 0.0, 15.506512]], "positions": [[0.0, 0.0, 7.0], [0.0, 2.477987, 8.506512]]}, "relaxed": {"symbols": ["Sb", "Sb"], "cell": [[4.071427, 0.0, 0.0], [-2.035714, 3.525959, 0.0], [0.0, 0.0, 15.631252]], "positions": [[0.0, 0.0, 7.0], [0.0, 2.35064, 8.631252]]}}, "alignment": "type II, with electrons in InSe and holes in antimonene, 0.89 eV apart", "barriers_from_first_into_second_eV": {"electron": 0.573, "hole": -1.495}, "stack": {"principal_strains": [[0.0075, 0.0075], [-0.0073, -0.0073]], "spacing_A": 3.709, "rigid_binding_meV_per_A2": 11.35, "rise_of_second_sheet_by_the_dipole_eV": -0.078, "before_relaxing": {"symbols": ["Se", "In", "In", "Se", "Se", "In", "In", "Se", "Se", "In", "In", "Se", "Se", "In", "In", "Se", "Se", "In", "In", "Se", "Se", "In", "In", "Se", "Se", "In", "In", "Se", "Sb", "Sb", "Sb", "Sb", "Sb", "Sb", "Sb", "Sb", "Sb", "Sb", "Sb", "Sb", "Sb", "Sb"], "cell": [[10.693004, 0.0, 0.0], [5.346503, 9.260413, 0.0], [0.0, 0.0, 24.830357]], "positions": [[10.693004, 6.173609, 7.0], [12.220576, 7.937497, 8.276036], [12.220576, 7.937497, 11.062069], [10.693004, 6.173609, 12.338105], [9.929218, 2.20486, 7.0], [11.45679, 3.968749, 8.276036], [11.45679, 3.968749, 11.062069], [9.929218, 2.20486, 12.338105], [6.874074, 4.850693, 7.0], [8.401646, 6.614581, 8.276036], [8.401646, 6.614581, 11.062069], [6.874074, 4.850693, 12.338105], [6.110288, 0.881944, 7.0], [7.63786, 2.645832, 8.276036], [7.63786, 2.645832, 11.062069], [6.110288, 0.881944, 12.338105], [3.055144, 3.527777, 7.0], [4.582716, 5.291665, 8.276036], [4.582716, 5.291665, 11.062069], [3.055144, 3.527777, 12.338105], [7.637861, 8.819441, 7.0], [3.81893, 1.322916, 8.276036], [3.81893, 1.322916, 11.062069], [7.637861, 8.819441, 12.338105], [14.511934, 7.496525, 7.0], [0.0, 0.0, 8.276036], [0.0, 0.0, 11.062069], [14.511934, 7.496525, 12.338105], [13.294362, 6.784581, 17.830357], [11.003004, 6.343609, 16.199105], [10.239218, 4.138749, 17.830357], [7.947859, 3.697777, 16.199105], [7.184074, 1.492916, 17.830357], [4.892715, 1.051944, 16.199105], [9.475433, 8.107497, 17.830357], [7.184074, 7.666525, 16.199105], [6.420288, 5.461665, 17.830357], [4.12893, 5.020693, 16.199105], [3.365144, 2.815832, 17.830357], [11.766789, 2.374861, 16.199105], [0.31, 0.17, 17.830357], [14.058148, 8.989441, 16.199105]]}, "relaxed": {"symbols": ["Se", "In", "In", "Se", "Se", "In", "In", "Se", "Se", "In", "In", "Se", "Se", "In", "In", "Se", "Se", "In", "In", "Se", "Se", "In", "In", "Se", "Se", "In", "In", "Se", "Sb", "Sb", "Sb", "Sb", "Sb", "Sb", "Sb", "Sb", "Sb", "Sb", "Sb", "Sb", "Sb", "Sb"], "cell": [[10.693004, 0.0, 0.0], [5.346503, 9.260413, 0.0], [0.0, 0.0, 24.678144]], "positions": [[10.692596, 6.1733, 7.002187], [12.221129, 7.937487, 8.261653], [12.223578, 7.938782, 11.049753], [10.688768, 6.17174, 12.303195], [9.928745, 2.204346, 7.00089], [11.457058, 3.96765, 8.261962], [11.457464, 3.964505, 11.051558], [9.925751, 2.20505, 12.326602], [6.87363, 4.850683, 7.000104], [8.400186, 6.61483, 8.261702], [8.397095, 6.615032, 11.048894], [6.869587, 4.854962, 12.323389], [6.110705, 0.8819, 7.000862], [7.637538, 2.646699, 8.262433], [7.638832, 2.646881, 11.053044], [6.117094, 0.881244, 12.318145], [3.054831, 3.527665, 7.0], [4.58232, 5.290917, 8.262814], [4.582106, 5.290921, 11.052591], [3.054915, 3.526167, 12.325589], [7.637515, 8.820393, 7.001243], [3.819685, 1.323648, 8.262316], [3.819254, 1.324491, 11.05205], [7.642126, 8.82632, 12.318748], [14.512422, 7.496422, 7.000786], [-0.000397, -0.000105, 8.262162], [-0.001051, 0.000658, 11.054422], [14.512719, 7.489874, 12.323341], [13.30359, 6.787134, 17.676267], [11.008276, 6.346071, 16.045739], [10.239874, 4.133084, 17.674105], [7.949528, 3.695338, 16.025858], [7.18131, 1.493534, 17.672594], [4.885095, 1.054371, 16.031], [9.470742, 8.109892, 17.678144], [7.181834, 7.656626, 16.030684], [6.420047, 5.45588, 17.675243], [4.132484, 5.022114, 16.023285], [3.363758, 2.820791, 17.674315], [11.77229, 2.375859, 16.022954], [0.310068, 0.171026, 17.667955], [14.055023, 8.994085, 16.025214]]}}, "notes_on_the_results": {"warnings": ["One barrier is too near zero for this method to settle the type of alignment."]}, "run_times": ["r²SCAN+rVV10 relaxation of a free sheet in VASP, on 8×8 k-points, 2 runs (2 to 4 atoms): 122 to 367 s each on 16 vCPUs (AMD EPYC).", "r²SCAN and HSE06 bands of a free sheet in VASP, on 12×12 k-points, 2 runs (2 to 4 atoms): 105 to 353 s each on 16 vCPUs (AMD EPYC).", "r²SCAN bands of a free sheet with spin–orbit coupling in VASP, on 24×24 k-points, 2 runs (2 to 4 atoms): 168 to 667 s each on 16 vCPUs (AMD EPYC).", "r²SCAN+rVV10 search for the stack's spacing in VASP, on 2×2 k-points (42 atoms): 1,573 s on 16 vCPUs (AMD EPYC).", "r²SCAN+rVV10 relaxation of the stack in VASP, on 2×2 k-points (42 atoms): 1,038 s on 16 vCPUs (Intel Xeon).", "r²SCAN+rVV10 energy and dipole of the stack in VASP, on 2×2 k-points (42 atoms): 462 s on 16 vCPUs (Intel Xeon).", "r²SCAN+rVV10 energy and dipole of the stack's lower sheet in VASP, on 2×2 k-points (28 atoms): 488 s on 16 vCPUs (AMD EPYC).", "r²SCAN+rVV10 energy and dipole of the stack's upper sheet in VASP, on 2×2 k-points (14 atoms): 249 s on 16 vCPUs (Intel Xeon)."]}